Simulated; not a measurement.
{"formula": "Sc6MoO12", "space_group": "R-3", "property": "point defect", "of": {"defect": "Gd on Sc's site"}, "method": {"name": "r²SCAN supercell at one k-point, searched from several starting structures in PBEsol, relaxed in VASP, given its energies by single points in our DFT code, corrected for its size, and set against HSE06's band edges, with the 4f electrons of Gd held in the core, as many as Gd³⁺ has, but only in VASP", "program": "VASP 6.6.1 for the supercells' structures, with our DFT code for their energies, our DFT code for the band edges and the permittivity, and pydefect 0.10.1 for the correction", "known_error": "This sort of defect wasn't checked systematically, but donors' levels deeper than 0.1 eV were 0.4 eV from measured ones on average, and anion vacancies' 0.6 eV; any level at which the 4f shell of Gd gains or loses an electron is missing, and so is any charge that needs one; formation energies were 0.5 eV off for Schottky and Frenkel pairs, nearly all in halides, and a like calculation of neutral oxygen vacancies was 0.8 eV off. All those tests but the oxygen vacancies' had VASP's energies for the supercells, and not our DFT code's. The cells weren't relaxed again in our DFT code, which would usually change the energies only slightly."}, "notes": ["Charges from +4 to −2 were calculated, in a supercell of 114 atoms whose images lie 11.0 Å apart. There, at one mean-value k-point, away from Γ, VASP relaxed 23 defect structures with PBEsol, and then, with r²SCAN, the best at each charge that the defect held. A relaxation stops, often at its first step in the second functional, once it is predicted to gain under 4 meV more in the first or 8 meV in the second, and that gain is counted. One that runs out of steps may have up to 50 meV left. The size correction (after Kumagai and Oba) uses a static permittivity of 26 to 48 by axis.", "O₂ is taken as no richer than at 1000 K and 1 bar, and all else is at 0 K.", "The remaining notes are on the crystal's structure and ground state.", "The gap in r²SCAN is typically 20 to 30% too narrow, by our tests."], "caution": "Some of these results are doubtful; see the notes after them.", "structure": {"cell": {"a": 9.228, "c": 8.729}, "sites": [["Sc", "18f", 0.0336, 0.2504, 0.6391], ["Mo", "3a", 0, 0, 0], ["O", "18f", 0.0251, 0.185, 0.8798], ["O", "18f", 0.0245, 0.217, 0.3946]], "relaxed_in": "r²SCAN", "starting_structure": "a calculated one from the Alexandria database"}, "values": {"host_band_gap_eV": 3.8, "stable_charges": [0], "further_charges_may_be_stable": true, "transition_levels": [], "formation_energy_with_fermi_level_at_valence_band_top_eV": {"0": 0.8}, "formation_energy_with_fermi_level_in_mid_gap_eV": 0.8, "growth_for_these_energies": {"favours_the_defect": "most", "chemical_potentials_from_elements_at_0_K_eV": {"Gd": -6.4, "Sc": -6.11}, "in_equilibrium_with": ["the phases into which the crystal would decompose, in its place", "solid Sc₂Mo₃O₁₂ from the Materials Project", "solid Gd₂Mo₃O₁₂ from the Materials Project"]}}, "ground_state": {"method": "r²SCAN", "program": "our DFT code", "energy_above_hull_meV_per_atom": 9, "magnetic_order": "none"}, "notes_on_the_results": {"notes": ["Aligned by the mean electrostatic potential, HSE06's valence-band top lies 0.66 eV below r²SCAN's, and its conduction-band bottom 0.33 eV above r²SCAN's, whose gap is 2.81 eV with the supercell's settings. Unless it is said below, a deep level stays put while those edges move, so its depth changes by that edge's shift.", "The formation energies and levels are from single points in our DFT code with r²SCAN, at the same k-point, on the structures that VASP relaxed: the perfect cell's and the defect's at charges of +4, +3, +2, +1 and 0. The elements' energies are our DFT code's too, as the chemical potentials are. The structures, the spins, the orbitals that decide which states count, the trapped hole's binding and the relaxation that follows a capture are VASP's. So are r²SCAN's own gap and band edges above. In our DFT code, Gd's seven 4f electrons are in the valence, with their spins parallel to any others.", "At a charge of 0, it has 7 O at 2.18 to 2.44 Å, where Sc had 6 O at 2.03 to 2.21 Å. At a charge of +2, it has 7 O at 2.20 to 2.41 Å, where Sc had 6 O at 2.03 to 2.21 Å, and one O atom has moved 0.8 Å off its site, and two O have formed a bond of 1.51 Å. At a charge of +4, it has 7 O at 2.12 to 2.49 Å, where Sc had 6 O at 2.03 to 2.21 Å, and one O atom has moved 1.3 Å off its site, and two O have formed a bond of 1.46 Å.", "These energies put the crystal 9 meV per atom above its competing phases of other formulas, which is within the functional's error, so it is taken as level with them, which narrows the chemical potentials' range or fixes them.", "The following capture's numbers are only for information, and aren't settled, since the energy of one of its two charges isn't. At a charge of +1 the defect can capture an electron from the conduction-band bottom, which frees 3.04 eV. The atoms then move, by 3.3 amu^½ Å in mass-weighted distance, and give 1.29 eV to phonons, so the emission peaks at 1.75 eV. Of that relaxation, 0.27 eV is the correction for the cell's size, mostly for the ions' polarisation beyond it. The motion and its forces are only those within the cell. By the forces that set off that motion, the phonons' mean energy is 59 meV, and so the Huang–Rhys factor is 22. That makes the band 0.65 eV wide at half its height in the cold, and 0.72 eV at 300 K. The two states' parabolas cross 0.59 eV up, which is the classical barrier to capture without light. Any error in HSE06's gap passes into these energies. This capture is at the level (+1/0), 0.76 eV above the valence-band top and 3.04 eV below the conduction-band bottom. That isn't among the levels above, since the state at a charge of +1 misses being stable by 0.12 eV where it comes nearest. In that state the hole traps itself. It is shared by two O, which close from 2.58 to 2.29 Å and hold 39% and 34% of its orbital.", "In VASP the 4f electrons of Gd are held in the core, so any band edge, level or trapping that they would bring is left out.", "These further numbers aren't settled. A state at a charge of +3 isn't counted, since this method can't put a further, loosely held hole on the same footing as the trapped first one. If it is counted, then by r²SCAN's own states, at +4, +3, +2, +1 and 0, without the trapped one, the metastable (+4/+3) lies 0.85 eV above the valence-band top. A carrier in a wide orbital is counted from its band edge there, and moves with it from r²SCAN to HSE06. The energy of so spread a hole depends on the cell. At its one k-point, the perfect crystal's highest filled level lies 0.08 eV below the valence-band top.", "At a charge of +4, but for the move of the valence-band top to HSE06's, holes are bound hardly more deeply than in the perfect crystal, if at all, and may lie on the host. So that charge isn't counted. At a charge of +2, but for the move of the valence-band top to HSE06's, holes are bound hardly more deeply than in the perfect crystal, if at all, and may lie on the host. So that charge isn't counted. The charge +1 misses being stable by 0.12 eV. But its hole is taken to move with the valence-band top from r²SCAN to HSE06, which adds 0.66 eV, while those at +2 aren't, in much the same structure. So it may be stable, and its energy and levels aren't settled. Whether a charge more positive than 0 is stable isn't known, since that turns on an energy that this method can't give.", "These numbers aren't settled, and are only for information. With the Fermi level at the valence-band top, the formation energy came out at −1.70 eV at a charge of +4, −0.96 eV at +2 and 0.04 eV at +1. A localised carrier's energy is from an orbital of the distorted cell without it, and moves with its band edge from r²SCAN to HSE06. Counted from the valence-band top, the runs put the level (+4/+2) at 0.37 eV and the level (+2/0) at 0.88 eV.", "An electron that might trap itself beside it wasn't sought. This Gd has no valence electron left to give once the defect's charge is 0, so at +2 and +4 the further holes are on the host's atoms. Only the nearest neighbours are listed, so longer bonds may be left out. In such a compound of Mo, HSE06's gap may be too wide as well as too narrow, and the levels' depths err with it. The edges' error also passes into the formation energies of charged states, and of those with a shallow or localised carrier."]}, "run_times": {"this_property": ["Our DFT code, r²SCAN single point (19 atoms, 54 k-points): 12 s on 4 vCPUs (Intel Xeon 6975P-C).", "Our DFT code, HSE06 single point with band energies (19 atoms, 54 k-points, bands at 6 k-points): 1.7 min on 16 vCPUs (AMD EPYC).", "Our DFT code, r²SCAN single point with band energies (19 atoms, 100 k-points, bands at 4 k-points): 14 s on 4 vCPUs (Intel Xeon Platinum 8488C).", "Our DFT code, r²SCAN DFPT Γ-point phonons, permittivity and Born charges with their ground state (19 atoms, 81 k-points, further k-points of its own for the field's response): 41 s on 16 vCPUs (AMD EPYC).", "pydefect, finite-size charge corrections, 31 runs: 2 to 4 s each on 4 vCPUs, summing to 87 s.", "Our DFT code, r²SCAN single point, 6 runs (114 atoms, 1 k-point): from 35 s to 2.4 min (spin-polarised) on 4 vCPUs (Intel Xeon), summing to 8.1 min.", "Its runs, timed or not, include those on the perfect crystal, and any on an element, but not those behind its hull of competing phases."]}}